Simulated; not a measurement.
{"formula": "MnGaAm2O6", "space_group": "P2_1/c", "property": "orbital make-up of the electronic states", "method": {"name": "r²SCAN+U (U = 1.7 eV on Mn), with Löwdin's projections of the states", "program": "our DFT code", "known_error": "In our tests on eleven compounds of Cr to Ni, VASP's U, which acts on other orbitals than our DFT code's, gave the d states 1 to 9 points more of the valence edge, in one made the lowest empty state another band's, and moved the d states' centre up by up to 0.4 eV and the anion's p down by up to 0.6 in the five where those were compared, while another choice of orbitals often changes a share by 10 to 60% of itself."}, "notes": ["Our DFT code projects the states on free atoms' orbitals, made orthogonal by Löwdin's method, and our own script averages over energy, so counts and shares are approximate.", "A shell's centre is the mean energy of the middle 80% of its filled states, over all its element's atoms, and its marks are the means around their 10% and 90% points. Its count includes its share of the bonds, so a formally empty shell has one too.", "What a shell has below the lowest energy that is counted, as in the 2s bands of N, O and F, is left out, so its count can be short.", "Energies are from the valence-band top, and states are counted down to −12 eV, or −17 for Ga 4s. A shell may have gaps between its marks, so its centre is a mean and needn't be a level. Weight in a distant band can pull a mark far out, and the centre too.", "The U lowers the filled states of the shell that it acts on and raises the empty ones, so these figures depend on its size.", "In reality the 5f states of Am are much changed by spin–orbit coupling and by correlation, which are left out, so their figures are only a rough guide.", "The shares of the highest filled and the lowest empty state are means over any states that are degenerate with them. Those within 0.3 eV can differ, since a flatter band nearby can outweigh that state.", "The rest of the states lies in shells that aren't named, such as most elements' outer s, or in no orbital, as between the atoms. Most metals' empty p shells aren't projected on, so their neighbours' counts and shares take in part of that weight.", "The d shell of Am is wide enough to take in part of the neighbours' states, so its weight in the filled states can be too high.", "The remaining notes are on the crystal's structure and ground state.", "Nearly all the compounds of Am from which the hull is built are copies of like elements' compounds, so a missing competing phase is likelier than usual.", "A partly filled 5f shell has several states in r²SCAN, and a calculation can end in one that is up to 0.1 eV per atom above the lowest, with another gap and another ranking of the magnetic orders. In our tests against measurement, r²SCAN bound trivalent americium too weakly, by about 0.8 eV for each Am atom, and tetravalent by 0.4. So it can make americium divalent where it really isn't.", "The ground state's moments on americium are the spins alone, without the orbital moments that spin–orbit coupling brings. In trivalent americium, the usual kind, the orbital moment cancels the spin, so americium may really have no moment.", "r²SCAN puts the filled 5f levels of americium too high and the empty ones too low, so the real gap may be much wider than r²SCAN's, as it was by 1.5 to 2 eV in our tests of three dioxides.", "The ground state's two gaps alone don't show whether spin–orbit coupling has inverted the bands.", "With spin–orbit coupling a gap in r²SCAN+U is usually too narrow, unless the bands are inverted, so it needn't be nearer the real one than the gap without.", "r²SCAN+U can choose the wrong magnetic order, or give one to a crystal that really has none."], "caution": "The crystal's structure or ground state is in some doubt; see the notes after the results.", "structure": {"cell": {"a": 5.406, "b": 5.701, "c": 9.3, "beta": 124.91}, "sites": [["Mn", "2a", 0, 0, 0], ["Ga", "2d", 0.5, 0, 0.5], ["Am", "4e", 0.2582, 0.0549, 0.7505], ["O", "4e", 0.1678, 0.0197, 0.2458], ["O", "4e", 0.2461, 0.6745, 0.04], ["O", "4e", 0.3372, 0.1876, 0.0354]], "relaxed_in": "r²SCAN+U (U = 1.7 eV on Mn)", "starting_structure": "a guess, made by putting other elements into another crystal's structure, with its cell estimated from like compounds, by learned potentials and a fit to DFT's volumes"}, "values": {"filled_shells": {"Mn 3d": {"electrons_per_atom": 4.9, "centre_eV": -4.65, "lower_mark_eV": -6.6, "upper_mark_eV": -1.8}, "Ga 4s": {"electrons_per_atom": 0.5, "centre_eV": -7.72, "lower_mark_eV": -8.4, "upper_mark_eV": -3.7}, "Ga 4p": {"electrons_per_atom": 0.7, "centre_eV": -5.79, "lower_mark_eV": -6.8, "upper_mark_eV": -3.5}, "Am 6d": {"electrons_per_atom": 1.1, "centre_eV": -4.77, "lower_mark_eV": -6.9, "upper_mark_eV": -2.7}, "Am 5f": {"electrons_per_atom": 6.2, "centre_eV": -0.9, "lower_mark_eV": -2.6, "upper_mark_eV": -0.3}, "O 2p": {"electrons_per_atom": 4.9, "centre_eV": -4.2, "lower_mark_eV": -6.6, "upper_mark_eV": -2.5}}, "shares_within_0.3_eV_of_the_valence_band_top_percent": {"Am 5f": 84, "O 2p": 13, "Am 6d": 1, "Mn 3d": 1, "the rest": 1}, "shares_within_0.3_eV_of_the_conduction_band_bottom_percent": {"Am 5f": 83, "O 2p": 11, "Mn 3d": 3, "Am 6d": 1, "the rest": 2}, "shares_of_the_highest_filled_state_percent": {"Am 5f": 77, "O 2p": 20, "Am 6d": 1, "the rest": 2}, "shares_of_the_lowest_empty_state_percent": {"Am 5f": 91, "O 2p": 6, "Am 6d": 1, "the rest": 2}, "other_spins_edge_below_the_valence_band_top_eV": 0.65, "other_spins_edge_above_the_conduction_band_bottom_eV": 0.25, "top_and_bottom_have_opposite_spins": false}, "ground_state": {"method": "r²SCAN+U", "program": "our DFT code", "energy_above_hull_meV_per_atom": 50, "magnetic_order": "ferrimagnetic"}, "notes_on_the_results": {"notes": ["The remaining notes are on the crystal's structure and ground state.", "The electrons with a U may settle in several states, and this is the lowest that a search found in this cell."]}, "run_times": {"this_property": ["Our DFT code, r²SCAN+U single point with density of states (20 atoms, 120 k-points, 800-point k-mesh for the density of states, spin-polarised): 3.8 min on 16 vCPUs (Intel Xeon)."]}}